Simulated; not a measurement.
{"formula": "Nb4CoSi", "space_group": "P4/mcc", "property": "electron–phonon coupling and superconductivity", "method": {"name": "Harmonic phonons and their coupling to the electrons by linear response in r²SCAN, without spin–orbit coupling, and then the isotropic Eliashberg equations, with an assumed μ* of 0.13, the conventional value (arXiv:cond-mat/9604124), which we take at the phonons' root mean square energy", "program": "dft", "known_error": "In our tests on 39 superconductors it gave 0.3 to 5.5 times the measured transition temperature, and typically 1.3 times, on 20 its λ was typically 1.5 times the value inferred from experiment, and a few metals that hardly superconduct, or don't, got transitions of up to 12 K."}, "notes": ["The mesh of phonons stands for a supercell 12 Å wide. The electrons' smearing of 0.4 eV, with which the phonons were calculated, can hide a weak charge-density wave. For the sums over the Fermi surface, the phonons and their coupling were interpolated onto a much denser mesh.", "Spin fluctuations are left out, and if they are strong here they would lower the transition, or remove it.", "Our own script gets the gap at 0 K, which is Δ and not 2Δ, from the isotropic transition by Mitrović's fit, the coherence length from that gap, and the penetration depth from λ and the plasma energy, as means over directions for a crystal without defects.", "The remaining notes are on the crystal's structure and ground state.", "r²SCAN puts the magnetic metals Cr, Fe and Co too low in energy beside many of their compounds, so one that has been made can seem unstable, most of all where that element is among its competing phases."], "caution": "Some of these results are doubtful; see the notes after them.", "values": {"electron_phonon_coupling_lambda": 0.73, "lambda_by_the_element_that_moves": {"Nb": 0.58, "Co": 0.11, "Si": 0.04}, "three_lowest_branches_share_of_lambda_percent": 14, "most_strongly_coupled_share_of_the_zone_that_gives_half_of_lambda_percent": 47, "superconducting_temperature_K": 6.2, "superconducting_temperature_at_other_mu_star_K": {"0.10": 8.2, "0.16": 4.5}, "superconducting_temperature_anisotropic_K": 6.7, "superconducting_temperature_by_mcmillans_formula_K": 6.6, "superconducting_temperature_by_allen_and_dynes_formula_K": 6.8, "superconducting_gap_meV": 0.97, "gap_spread_percent": 33, "london_penetration_depth_nm": 95, "coherence_length_nm": 27, "sommerfeld_coefficient_with_phonon_enhancement_mJ_per_K2_per_mol_of_formula_units": 23, "states_of_both_spins_at_fermi_level_per_eV_per_atom": 0.94, "plasma_energy_eV": 2.7, "root_mean_square_fermi_speed_1e6_m_per_s": 0.22, "coupling_weighted_logarithmic_mean_phonon_energy_meV": 19, "coupling_weighted_root_mean_square_phonon_energy_meV": 22, "lambda_times_mean_square_phonon_energy_meV2": 340, "phonon_energy_below_which_half_of_lambda_lies_meV": 18, "highest_phonon_energy_meV": 52}, "structure": {"cell": {"a": 6.184, "c": 4.999}, "sites": [["Nb", "8m", 0.1519, 0.3324, 0], ["Co", "2a", 0, 0, 0.25], ["Si", "2c", 0.5, 0.5, 0.25]], "relaxed_in": "r²SCAN", "starting_structure": "a calculated one from the Materials Project"}, "measured": ["The measured superconducting critical temperature is 6 K (quoted by Zeng et al., arXiv:2209.13881, 2022)."], "ground_state": {"method": "r²SCAN", "program": "dft", "energy_above_hull_meV_per_atom": 25, "magnetic_order": "none"}, "notes_on_the_results": {"notes": ["The density of states is averaged over much less than 0.1 eV, and a mean over that range differs from it.", "The anisotropic transition temperature is from equations that let the gap vary over the Fermi surface, and follow the density of states away from the Fermi level. At a quarter of that temperature, the middle 90% of the states at the Fermi level have gaps of 0.86 to 1.20 meV, a spread of 33% of their mean.", "With an eighth of the points on the mesh for the Fermi surface, λ comes out within 1%, and the transition within 0.1 K. The density of states on the mesh for the Fermi surface is 4% above the converged one, so λ is probably about as much too high. The figure that is given for the states at the Fermi level is the converged one, and not the mesh's. The phonons' own mesh wasn't refined. At q = (0.5, 0, 0) and q = (0.5, 0, 0.5) in the reciprocal axes of the cell that is given, where a distortion would double the primitive cell, the phonons are merely interpolated, so an instability there could be missed."]}, "run_times": {"this_property": ["r²SCAN single point, 2 runs (12 atoms): 8 s (48 k-points) and 16 s (448 k-points) on 4 vCPUs (AMD EPYC).", "r²SCAN relaxation (12 atoms, 180 k-points, 3 steps): 8 s on 16 vCPUs (AMD EPYC).", "r²SCAN DFPT electron–phonon coupling with its ground state, Boltzmann resistivity and Eliashberg equations (12 atoms, 216 k-points, 8-point q-mesh, 4,096-point fine k- and q-mesh): 41 min on 60 vCPUs (Intel Xeon).", "Together these used 41 vCPU-hours."]}}